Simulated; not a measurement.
{"formula": "SrMg2Au", "space_group": "Cmcm", "property": "orbital make-up of the electronic states", "method": {"name": "r²SCAN, with Löwdin's projections of the states", "program": "our DFT code", "known_error": "In our tests on 61 crystals, our DFT code and VASP agreed within 0.05 eV on a centre and 1 point on a share nine times in ten, but another choice of orbitals often changes a share by 10 to 60% of itself, and typically moves a centre by 0.1 eV, or by 0.3 for an early metal's d and 0.7 for a metal's p."}, "notes": ["Our DFT code projects the states on free atoms' orbitals, made orthogonal by Löwdin's method, and our own script averages over energy, so counts and shares are approximate.", "A shell's centre is the mean energy of the middle 80% of its filled states, over all its element's atoms, and its marks are the means around their 10% and 90% points. Its count includes its share of the bonds, so a formally empty shell has one too.", "Energies are from the Fermi level, and states are counted down to −12 eV. A shell may have gaps between its marks, so its centre is a mean and needn't be a level. Weight in a distant band can pull a mark far out, and the centre too.", "Densities of states are of both spins, and are converged to about 5%, except beside narrow peaks and in dips. Those at the Fermi level are averaged over about 0.1 eV, so beside a steep edge they take in its tail.", "The empty d shell of Sr is projected on for the shares, and not for the counts.", "The d shell of Sr is wide enough to take in part of the neighbours' states, so its weight at the Fermi level can be too high.", "These states are calculated without spin–orbit coupling, which would split Au 5d."], "caution": "Some of these results are doubtful; see the notes after them.", "values": {"filled_shells": {"Au 5d": {"electrons_per_atom": 9.8, "centre_eV": -4.98, "lower_mark_eV": -5.3, "upper_mark_eV": -4.7}}, "states_at_the_fermi_level_per_eV_per_atom": 0.51, "mean_states_per_eV_per_atom_in_ranges_from_the_fermi_level": {"−1.5 to 0 eV": 0.44, "−0.3 to 0 eV": 0.57, "0 to 0.3 eV": 0.46, "0 to 1.5 eV": 0.44}, "shares_at_the_fermi_level_percent": {"Sr 4d": 39, "Au 5d": 2, "the rest": 59}, "states_at_the_fermi_level_per_eV_per_atom_of_its_element": {"Sr 4d": 0.8, "Au 5d": 0.042}}, "structure": {"cell": {"a": 4.408, "b": 11.366, "c": 8.356}, "sites": [["Sr", "4c", 0, 0.0526, 0.25], ["Mg", "8f", 0, 0.3362, 0.0583], ["Au", "4c", 0, 0.7702, 0.25]], "relaxed_in": "r²SCAN", "starting_structure": "a calculated one from the Materials Cloud three-dimensional crystals database, as copied in the data set Massive Atomic Diversity"}, "ground_state": {"method": "r²SCAN", "program": "our DFT code", "energy_above_hull_meV_per_atom": 0, "magnetic_order": "none"}, "notes_on_the_results": {"notes": ["Within 1.5 eV of the Fermi level the density of states, per eV and atom and averaged over about 0.1 eV, is highest (0.60) at −0.25 eV. It stays above half of that from −1.73 to +1.18 eV. Within 1.5 eV of the Fermi level it is lowest (0.25) at +1.45 eV.", "The rest of the states lies in shells that aren't named, such as most elements' outer s, or in no orbital, as between the atoms. At the Fermi level it is so large that the named shells are a poor description. Most metals' empty p shells aren't projected on, so their neighbours' counts and shares take in part of that weight."]}, "run_times": {"this_property": ["Our DFT code, r²SCAN single point with density of states, 2 runs (8 atoms, 405 k-points, 2,048-point k-mesh for the density of states): 28 to 30 s each on 16 vCPUs (Intel Xeon).", "Of these, the runs added for the analysis of the shells used 8.0 vCPU-minutes.", "Of these, the runs added for the analysis of the Fermi level used 7.5 vCPU-minutes."]}}